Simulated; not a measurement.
{"formula": "Ca2Pt3ZnSi4", "space_group": "P-4m2", "property": "phonon-limited electrical resistivity", "method": {"name": "Harmonic phonons and their coupling to the electrons by linear response in r²SCAN, without spin–orbit coupling, and then the Boltzmann equation, whose result our own script scales to the converged plasma energy", "program": "dft", "known_error": "In our tests it gave 0.35 to 1.6 times the measured resistivities of 37 compounds, and typically 0.85 times."}, "notes": ["The mesh of phonons stands for a supercell 12 Å wide. The electrons' smearing of 0.4 eV, with which the phonons were calculated, can hide a weak charge-density wave. For the sums over the Fermi surface, the phonons and their coupling were interpolated onto a much denser mesh.", "The resistivity that is given without an axis is the inverse of the conductivity's mean over directions, the mean free path is a mean too, and the plasma energy a root mean square.", "Spin–orbit coupling is left out, which may matter with Pt.", "In our tests on 20 superconductors, λ in r²SCAN was typically 1.5 times the value inferred from experiment."], "caution": "Some of these results are doubtful; see the notes after them.", "values": {"resistivity_300K_microohm_cm": 24, "resistivity_by_axis_300K_microohm_cm": {"a": 20, "c": 41}, "resistivity_rise_300K_percent_per_K": 0.37, "resistivity_77K_microohm_cm": 4.2, "resistivity_of_8nm_wire_along_best_of_three_axes_300K_microohm_cm": 32, "current_weighted_mean_free_path_300K_nm": 5.7, "drude_lifetime_300K_fs": 7.3, "electronic_thermal_conductivity_by_wiedemann_franz_300K_W_per_m_K": 30, "plasma_energy_eV": 5.3, "plasma_energy_by_axis_eV": {"a": 5.8, "c": 4.0}, "root_mean_square_fermi_speed_1e6_m_per_s": 0.72, "states_of_both_spins_at_fermi_level_per_eV_per_atom": 0.36, "electron_phonon_coupling_lambda": 0.56, "transport_electron_phonon_coupling": 0.58, "phonon_energy_below_which_half_of_the_transport_coupling_lies_meV": 10, "phonon_energy_below_which_half_of_the_resistivity_at_77K_lies_meV": 8.1}, "structure": {"cell": {"a": 4.161, "c": 10.056}, "sites": [["Ca", "2g", 0, 0.5, 0.25], ["Pt", "1a", 0, 0, 0], ["Pt", "2g", 0, 0.5, 0.6236], ["Zn", "1b", 0.5, 0.5, 0], ["Si", "1c", 0.5, 0.5, 0.5], ["Si", "1d", 0, 0, 0.5], ["Si", "2g", 0, 0.5, 0.8625]], "relaxed_in": "r²SCAN", "starting_structure": "a calculated one from the Alexandria database"}, "ground_state": {"method": "r²SCAN", "program": "dft", "energy_above_hull_meV_per_atom": 0, "magnetic_order": "none"}, "notes_on_the_results": {"notes": ["In μΩ cm, the resistivity is 1207 times the transport coupling, λ_tr, over the square of the plasma energy in eV, times 0.95 for how fully 300 K excites the phonons, and times 1.00 for the rest: the current favours the states that scatter least, and the bands change within kT of the Fermi level. The rise with temperature and the value at 77 K are by Ziman's formula, which at 77 K lay 10 to 80% above the full Boltzmann equation in our tests.", "The wire is a square one along a, the best of three directions at right angles, whose walls scatter every electron diffusely. Wires in other directions may differ: in our two tests on cubic metals, they gave up to 7% more in NiAl, and about twice as much in ReO₃.", "The mean free path isn't scaled to the converged plasma energy, and its convergence with the mesh for the Fermi surface wasn't checked. With an eighth of the points on the mesh for the Fermi surface, the resistivity comes out within 1%, and the wire's differs by under 1%. The full mesh's density of states is within 3% of the converged one. The phonons' own mesh wasn't refined. At q = (0, 0, 0.5), q = (0.5, 0, 0.5) and q = (0.5, 0.5, 0.5) in the reciprocal axes of the cell that is given, where a distortion would double the primitive cell, the phonons are merely interpolated, so an instability there could be missed."]}, "run_times": {"this_property": ["r²SCAN single point, 2 runs (10 atoms): 10 s (64 k-points) and 31 s (486 k-points) on 4 vCPUs (Intel Xeon).", "r²SCAN relaxation, 2 runs (10 atoms): 16 s (256 k-points, 5 steps) and 22 s (486 k-points, 4 steps) on 16 vCPUs (Intel Xeon).", "r²SCAN DFPT electron–phonon coupling with its ground state, Boltzmann resistivity and Eliashberg equations (10 atoms, 216 k-points, 8-point q-mesh, 4,096-point fine k- and q-mesh): 27 min on 60 vCPUs (Intel Xeon).", "Together these used 27 vCPU-hours."]}}